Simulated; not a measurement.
{"formula": "Hf3Co5B2", "space_group": "P4/mbm", "property": "magnetic ground state among collinear orders", "method": {"name": "r²SCAN", "program": "dft", "known_error": "On metals of V to Ni other than oxides and halides in our tests, it told rightly whether a magnet has a net moment or is an antiferromagnet in 82 of 96, made strong magnets' net moments 14% too large on average, and gave moments to 13 of 22 that have no magnetic order. Its competing phases and elements may have used any of our builds. Put on one zero, their energies agreed within 0.13 meV per atom in nine of ten, but about one magnetic run in fifty ended in another state."}, "notes": ["The moments are spins alone, and a site's is that within a sphere whose radius is about 0.4 of its atom's shortest bond.", "A label such as Hf1 counts that element's sites, in the structure's order.", "The values with spin–orbit coupling rest on a further run, with no atom moved and the spins started along c. All the others leave it out.", "r²SCAN puts the magnetic metals Cr, Fe and Co too low in energy beside many of their compounds, so one that has been made can seem unstable, most of all where that element is among its competing phases.", "Plain r²SCAN's moments in the antiferromagnetic metals that we tested were about right where the measured ones are large, but 1 to 2 μB too high where those are about 2 μB or less. Plain r²SCAN also gives moments, small or large, to many metals that have no magnetic order."], "caution": "Some of these results are doubtful; see the notes after them.", "values": {"magnetic_order": "antiferromagnetic", "kind_of_order_is_decided_in_this_method": false, "net_moment_μB_per_formula_unit": 0.0, "site_moments_μB": {"Hf1": [0.1, -0.1], "Hf2": [0.07, -0.07, 0.0], "Co2": [1.01, -1.01, 0.96, -0.96]}, "with_spin_orbit": {"sizes_of_spin_moments_μB": {"Co": {"from": 0.0, "to": 1.0}}}, "without_it_on_the_same_k_points": {"sizes_of_spin_moments_μB": {"Co": {"from": 0.0, "to": 1.01}}}, "list_of_orders": [{"order": "parallel spins", "energy_meV_per_magnetic_atom": 0}, {"order": "spins opposed in half of the Co1–Co2 pairs at 2.49 Å, none of the Co2–Co2 pairs at 2.55 Å, half at 3.01 Å and none of the Co1–Co1 pairs at 3.07 Å", "energy_meV_per_magnetic_atom": 9.0}, {"order": "spins opposed in all of the Co1–Co2 pairs at 2.49 Å, none of the Co2–Co2 pairs at 2.55 Å, none at 3.01 Å and half of the Co1–Co1 pairs at 3.07 Å", "energy_meV_per_magnetic_atom": 10.4}, {"order": "the ground state's order (spins opposed in half of the Co2–Co2 pairs at 2.55 Å and none at 3.01 Å)", "energy_meV_per_magnetic_atom": 10.8}]}, "structure": {"cell": {"a": 8.866, "c": 3.103}, "sites": [["Hf", "2a", 0, 0, 0], ["Hf", "4g", 0.1751, 0.6751, 0], ["Co", "2c", 0, 0.5, 0.5], ["Co", "8j", 0.0687, 0.2293, 0.5], ["B", "4g", 0.3844, 0.8844, 0]], "relaxed_in": "r²SCAN", "starting_structure": "a calculated one from the Alexandria database"}, "ground_state": {"method": "r²SCAN", "program": "dft", "energy_above_hull_meV_per_atom": 24}, "notes_on_the_results": {"notes": ["By their coarse meshes of k-points, the list's energies can be several meV off.", "The magnetic order is undecided, since the lowest states are too close to rank with confidence. One of them has a net moment of 2.4 μB per formula unit, and the values are for another. Spins are opposed in half of the Co2–Co2 pairs at 2.53 Å and in none at 3.00 Å.", "This is the lowest state found from 16 collinear starts. The list's distances and energies, per magnetic atom, are from rougher runs with fewer k-points, on the structure relaxed from parallel spins. With the two compared states relaxed and with the full k-points, this state lies 1.9 meV per magnetic atom below parallel spins. The list leaves out further states, from +19.8 up. The atoms that count as magnetic here are 4/5 of the Co.", "In its magnetic order, a distortion strains the crystal by up to 1.1% and shifts atoms by up to 0.02 Å, which is averaged out in the structure that is given."]}}